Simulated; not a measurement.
{"formula": "NiPtF2", "space_group": "R-3m", "property": "surface energy and work function", "of": {"face": "(0 1 -1 11)", "termination": "half a plane of Pt, with F at 0.58 Å beneath it as cut"}, "method": {"name": "r²SCAN+rVV10 on a slab", "program": "dft", "known_error": "In our r²SCAN tests on four faces of Fe and Ni, work functions were 0.25 to 1.0 eV too low, and Fe's mean surface energy matched measurement; other magnets' are untested."}, "notes": ["The slab was started in the crystal's magnetic order, and no other was tried at the face.", "The surface stress is rough: in our test on one face of a metal, it went from 0.8 to 1.9 N/m with the mesh and the thickness.", "Layers, chains or molecules can stay where the learned potential left them, with forces under the limit, so the outer atoms' moves are unsure.", "The moments are sizes, for each element's outermost atoms, however deep those lie. Each is within a sphere whose radius is about 0.4 of its atom's shortest bond, so a change in that bond at the face changes the value by that alone.", "The cut leaves half of one plane on each side, and a face that ends in a whole plane can have very different values.", "The cut breaks 5.9 Ni–F (1.96 Å) and 5.9 Pt–Pt (2.75 Å) bonds per nm², for the two new faces together.", "In r²SCAN+U+rVV10 (U = 2.4 eV on Ni) the crystal is a metal. Here it's relaxed and cut without the U, which our slabs keep only for closed shells, or for magnets with a clear gap. The slab's d or f electrons may still have settled in other orbitals than the crystal's, which isn't checked directly.", "The slab's atoms weren't shaken in DFT, so any distortion that orders the orbitals at the face may have been missed. In our tests with a U on six faces whose ions have a choice of orbitals, shaking lowered two surface energies, by 12 and 23%.", "The slab is bare and stoichiometric. A learned potential (PET-OMat) chose its cut and starting positions, from which r²SCAN+rVV10 relaxed it, with its middle held. A reconstruction may have been missed, and no other thickness was tried.", "The values leave out spin–orbit coupling.", "The remaining notes are on the crystal's structure and ground state.", "Without a U, r²SCAN+rVV10 can turn an insulating oxide or halide with moments into a metal.", "The magnetic orders were compared without spin–orbit coupling, which is strong on Pt, and can change which is lowest.", "r²SCAN+rVV10 can give a metal moments that are too large, or that the real one lacks, and can choose the wrong order."], "caution": "Some of these results are doubtful; see the notes after them.", "structure": {"cell": {"a": 2.75, "c": 25.954}, "sites": [["Ni", "3a", 0, 0, 0], ["Pt", "3b", 0, 0, 0.5], ["F", "6c", 0, 0, 0.3776]], "relaxed_in": "r²SCAN+rVV10", "starting_structure": "a calculated one from the Alexandria database", "slab": {"atoms": 56, "thickness_A": 11.7, "surface_cell": {"a": 2.75, "b": 24.59, "gamma": 90.0}}}, "values": {"surface_energy_J_per_m2": 0.3, "work_function_eV": 5.23, "tensile_surface_stress_averaged_over_directions_N_per_m": -1.0, "outer_atoms_move_out_from_slab_middle_A": {"Pt": -1.04}, "moment_within_spheres_of_topmost_atoms_μB": {"Pt": 0.37, "Ni": 1.65}, "their_moment_within_spheres_in_the_crystal_μB": {"Pt": 0.5, "Ni": 1.67}}, "ground_state": {"method": "r²SCAN+rVV10", "program": "dft", "energy_above_hull_meV_per_atom": 527, "magnetic_order": "ferromagnetic", "kind_of_order_is_decided_in_this_method": false}, "notes_on_the_results": {"notes": ["Relaxing moves Pt atoms by up to 1.1 Å, so the values are of a face that has rearranged, and may no longer end as it was cut.", "Another cut of this face gives 0.3 J/m², as the mean of its two sides.", "The remaining notes are on the crystal's structure and ground state.", "The magnetic order is undecided, since the lowest states are too close to rank with confidence."]}, "run_times": {"this_property": ["The learned potential PET-OMat, first guess at the structure, which DFT may not use (4 atoms): 7 s on 4 vCPUs (Intel Xeon).", "The learned potential PET-OMat, screening and relaxations of candidate slabs, 3 runs (at most 96 atoms): from 28 s (1 face) to 4.0 min (13 faces) on 16 vCPUs (AMD EPYC), summing to 6.6 min.", "r²SCAN+rVV10 relaxation in a fixed cell, 4 runs (spin-polarised, cell with vacuum): from 15 s (8 atoms, 196 k-points, 5 steps) to 4.5 min (56 atoms, 28 k-points, 7 steps) on 16 vCPUs (AMD EPYC), summing to 10 min.", "r²SCAN+rVV10 single point, 8 runs (spin-polarised): from 11 s (8 atoms, 400 k-points, cell with vacuum) to 5.4 min (56 atoms, 60 k-points, cell with vacuum) on 16 vCPUs, summing to 18 min.", "Together these used 9.2 vCPU-hours.", "These runs were for 4 cuts of its faces together."]}}